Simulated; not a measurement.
{"formula": "NbMo3Mn8", "space_group": "P3m1", "property": "relaxed structure and formation energy", "method": {"name": "r²SCAN", "program": "dft", "known_error": "On magnetic metals in our tests, it missed measured formation enthalpies by 0.08 eV per atom and volumes by 2% on average. Its competing phases and elements may have used any of our builds. Put on one zero, their energies agreed within 0.13 meV per atom in nine of ten, but about one magnetic run in fifty ended in another state."}, "notes": ["A learned potential took the relaxation's first steps, and DFT finished it. No distortion of lower symmetry was looked for, except any that an order of spins or orbitals brings, so the crystal may be unstable against one.", "The hull is built from a list of measured and predicted phases of these elements, in the same method. Most of those were relaxed by a learned potential and then loosely by DFT, which in a few left the potential's cell as it was.", "In our tests the cohesive energies of 22 transition metals missed by 0.4 eV per atom on average, and a compound carries its elements' errors in proportion.", "The states at the Fermi level are averaged over about 0.1 eV.", "A label such as Mo1 counts that element's sites, in the structure's order.", "The formation energy is relative to bcc Nb, bcc Mo and antiferromagnetic δ-Mn (lower in r²SCAN than its usual form).", "Our list of phases has no other structure of this formula, so none was compared.", "r²SCAN can give a metal moments that are too large, or that the real one lacks, and can choose the wrong order."], "caution": "Some of these results are doubtful; see the notes after them.", "values": {"formation_energy_eV_per_atom": 0.056, "energy_above_hull_meV_per_atom": 86, "cohesive_energy_eV_per_atom": 4.04, "band_gap_eV": 0.0, "states_at_fermi_level_per_eV_per_atom": 0.53, "unenhanced_sommerfeld_coefficient_mJ_per_K2_per_mol_of_atoms": 1.26, "density_g_per_cm3": 8.16, "volume_Å3_per_atom": 13.91, "magnetic_order": "antiferromagnetic", "kind_of_order_is_decided_in_this_method": true, "net_moment_μB_per_formula_unit": 0.0, "dimensions_of_bonding": 3, "is_polar": true, "nearest_neighbours_Å": {"Mn–Mn": 2.38, "Mo–Mo": 2.76, "Nb–Mo": 2.82}, "neighbours": {"Nb": "4 Mo (1 at 2.82 and 3 at 3.09 Å) and 12 Mn (6 at 2.85, 3 at 2.90 and 3 at 2.91 Å)", "Mo1": "1 Nb at 2.82 Å, 12 Mn (9 at 2.85 and 3 at 2.91 Å) and 3 Mo at 3.07 Å", "Mo2": "4 Mo (1 at 2.76 and 3 at 3.07 Å) and 12 Mn (6 at 2.83, 3 at 2.87 and 3 at 2.91 Å)", "Mo3": "1 Mo at 2.76 Å, 12 Mn (6 at 2.83, 3 at 2.92 and 3 at 2.93 Å) and 3 Nb at 3.09 Å", "Mn1": "6 Mn at 2.45 Å and 6 Mo at 2.91 Å [icosahedron]", "Mn2": "6 Mn (3 at 2.47 and 3 at 2.48 Å), 3 Nb at 2.91 Å and 3 Mo at 2.92 Å [icosahedron]", "Mn3": "6 Mn at 2.38 to 2.57 Å, 4 Mo (2 at 2.85, 1 at 2.87 and 1 at 2.93 Å) and 2 Nb at 2.85 Å [icosahedron]", "Mn4": "6 Mn at 2.38 to 2.57 Å, 5 Mo (4 at 2.83 and 1 at 2.85 Å) and 1 Nb at 2.90 Å [icosahedron]"}, "lowest_mixture_of_other_formulas": [{"formula": "Mn", "share_of_atoms": 0.667}, {"formula": "NbMo3", "space_group": "Fm-3m", "share_of_atoms": 0.333, "formation_energy_eV_per_atom": -0.089, "structure_is_from": "OQMD"}], "energy_above_that_mixture_meV_per_atom": 86}, "structure": {"cell": {"a": 4.95, "c": 7.865}, "sites": [["Nb", "1a", 0, 0, 0], ["Mo", "1a", 0, 0, 0.359], ["Mo", "1b", "1/3", "2/3", 0.5004], ["Mo", "1b", "1/3", "2/3", 0.8508], ["Mn", "1c", "2/3", "1/3", 0.4279], ["Mn", "1c", "2/3", "1/3", 0.9275], ["Mn", "3d", 0.4936, 0.5064, 0.1804], ["Mn", "3d", 0.8396, 0.1604, 0.6757]], "relaxed_in": "r²SCAN", "before_relaxation": {"source": "a calculated one from the Alexandria database", "space_group": "P3m1", "cell": {"a": 4.737, "c": 7.783}, "sites": [["Nb", "1a", 0, 0, 0], ["Mo", "1a", 0, 0, 0.3749], ["Mo", "1b", "1/3", "2/3", 0.5016], ["Mo", "1b", "1/3", "2/3", 0.8684], ["Mn", "1c", "2/3", "1/3", 0.4387], ["Mn", "1c", "2/3", "1/3", 0.9392], ["Mn", "3d", 0.4943, 0.5057, 0.1893], ["Mn", "3d", 0.8384, 0.1616, 0.6854]]}}, "notes_on_the_results": {"notes": ["A non-collinear magnetic order, of which none was calculated, is likely to be lower.", "In its magnetic order, a distortion strains the crystal by up to 1.0% and shifts atoms by up to 0.07 Å, which is averaged out in the structure that is given."]}, "run_times": {"relaxation_and_ground_state": ["The learned potential PET-OMat, first guess at the structure, which DFT may not use (12 atoms): 9 s on 4 vCPUs (AMD EPYC).", "r²SCAN single point, 2 runs (12 atoms, spin-polarised): 93 s (288 k-points, light settings) and 3.8 min (75 k-points) on 4 vCPUs (AMD EPYC).", "r²SCAN single point (12 atoms, 320 k-points, spin-polarised, light settings): 2.3 min on 16 vCPUs (AMD EPYC).", "r²SCAN relaxation, 4 runs (spin-polarised): from 48 s (12 atoms, 288 k-points, 6 steps) to 2.3 min (24 atoms, 128 k-points, 7 steps) on 16 vCPUs (AMD EPYC), summing to 5.7 min.", "r²SCAN single point, 20 runs (12 atoms, light settings): from 16 s (320 k-points) to 58 s (320 k-points, spin-polarised) on 4 vCPUs (AMD EPYC), summing to 12 min.", "r²SCAN single point, 49 runs (spin-polarised): from 14 s (12 atoms, 384 k-points, light settings) to 2.4 min (24 atoms, 280 k-points) on 16 vCPUs (AMD EPYC), summing to 30 min.", "r²SCAN single point, with its SCF unconverged (12 atoms, 320 k-points, spin-polarised, light settings): 7.3 min on 4 vCPUs (AMD EPYC).", "r²SCAN single point with band energies (24 atoms, 280 k-points, bands at 210 k-points, spin-polarised): 3.3 min on 16 vCPUs (AMD EPYC).", "Together these used 13 vCPU-hours."]}}